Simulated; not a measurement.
{"formula": "NbCu3", "space_group": "Pmmn", "property": "Bader charges", "method": {"name": "r²SCAN, with Bader's analysis of the density", "program": "our DFT code", "known_error": "In our tests on over 100 crystals, our DFT code's and VASP's mean charges of an element differed by 0.01 e in the median, and by about 0.3 e at most, in perchlorates, where our DFT code's match a calculation with all the electrons."}, "notes": ["Sites are numbered by element in the order of the structure's list, and are given only where an element's atoms differ by 0.05 e or more.", "A Bader charge is not an oxidation state: in a salt it's usually smaller, and in an alloy it also counts how the atoms share the space.", "Our own script averages the atoms' charges, and gives any maximum of the density on a bond between two like atoms of a non-metal or metalloid to those atoms.", "Electrons between the atoms, as in an electride, count as an atom's unless the density has a maximum there."], "structure": {"origin_choice": 2, "cell": {"a": 4.272, "b": 5.684, "c": 4.321}, "sites": [["Nb", "2a", 0.25, 0.25, 0.1852], ["Cu", "2b", 0.25, 0.75, 0.1991], ["Cu", "4e", 0.25, 0.5026, 0.6828]], "relaxed_in": "r²SCAN", "starting_structure": "a calculated one from the Alexandria database"}, "values": {"mean_charges_e": {"Nb": 1.18, "Cu": -0.39}, "charges_of_unlike_sites_e": {"Cu1": -0.3, "Cu2": -0.44}, "mean_basin_volumes_Å3": {"Nb": 13.7, "Cu": 12.9}}, "ground_state": {"method": "r²SCAN", "program": "our DFT code", "energy_above_hull_meV_per_atom": 94, "magnetic_order": "none"}, "run_times": {"this_property": ["Our DFT code, r²SCAN single point with Bader charges (8 atoms, 768 k-points): 57 s on 4 vCPUs (Intel Xeon)."]}}